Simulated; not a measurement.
{"step": "Al(C2H5)3* + RuCl4* → Al(C2H5)3Cl* + RuCl3*", "face": "RuAl(110)", "about": "Part of a network of reactions for the thermal atomic layer deposition of RuAl on itself. The slab was cut from the crystal at rev-vdW-DF2's lattice (a = 2.993 Å), and is 6.3 Å thick, with its lowest 50% of atoms held and Al and Ru outermost. In rev-vdW-DF2 its surface energy is 42% above that of the lowest face that was tried, (100), at chemical potentials midway between those of the film's equilibria with its two neighbouring solids. In rev-vdW-DF2's tests of this slab with Cl, CO and an adatom, a finer k-mesh than the energies' moved an energy of adsorption by up to 0.007 eV (0.4%), a wider cell (where the site was the same) by 0.01 eV (0.6%), and more held layers by 0.05 eV (2.7%), where the percentages are of those energies' mean size. The clean slab has no moment in rev-vdW-DF2, but r²SCAN+rVV10 has a magnetic state that is 1 meV an atom lower, which isn't used.", "method": "Plane-wave PAW DFT in our DFT code. rev-vdW-DF2 made the structures and vibrations, from starts that learned potentials proposed, and r²SCAN+rVV10, optB88-vdW and RPBE are single points on those structures. optB88-vdW is close kin to rev-vdW-DF2, so their agreement shows little, and RPBE has no dispersion, so it binds large fragments too weakly. A star marks what is adsorbed. Each fragment is alone in its cell on a clean face, where a film that grows is crowded and rough. Energies are electronic, with no zero-point energy unless they say so. The slab is Al56Ru56, with its lowest 56 atoms held, in a cell of 1.77 nm² by 25 Å, with a dipole correction. Its k-mesh is 2×2 shifted for structures and 3×3 shifted for energies, which are extrapolated from a Gaussian smearing of 0.2 eV. Each energy had a search for lower electronic states. rev-vdW-DF2's also tested for a magnet, and the other methods have spin only where it found one. Wavenumbers are with the slab held still, so by the reduced mass the stretch of a bond to one of its atoms is too low, by up to about half where that atom is much the lighter. Reactants and products are each at their lowest found, and apart, from runs that aren't among those timed here. For a metal complex that any cycle doses, a whole silane, H2, O2, O3 and N2O, that is only among the forms in which it lands from the gas. Atoms count as bonded within 1.22 times the sum of their covalent radii plus 0.1 Å, and hollows of different stacking aren't told apart.", "search": "The learned potential PET-MAD began 36 scans and 80 guesses with the bonds half made, and refined the lowest. Another learned potential climbed from 32 copies of the lowest tops. DFT tried 1 of the lowest paths, and a lower one may exist. Moves between sites and conformers are taken to be faster than the step. One calculator jumped between all these structures, which is the likely cause of any warning on its trajectory's energy.", "known_errors": ["Against 15 barriers of small molecules on Ru, Rh, Ir and NiAl, derived from measurements (three are those of functionals that match molecular beams, one of them RPBE), the mean absolute error was 0.41 eV (46% of the mean size) in rev-vdW-DF2, 0.50 (55%) in r²SCAN+rVV10, 0.35 (39%) in optB88-vdW and 0.16 (18%) in RPBE. On average rev-vdW-DF2 put the 7 from the gas 0.56 eV (77%) too low, the 5 splittings on the surface 0.29 eV (31%) too low and the 3 recombinations 0.28 eV (22%) too high. In rev-vdW-DF2, 29 differences between them of over 0.2 eV (0.87 on average) were 58% off, and 86% had the right sign. So rev-vdW-DF2 missed our pass mark (0.2 eV and 25%, with differences under 50% off and 85% right in sign). RPBE met it. Trends between faces are barely tested. No measured case had a halogen, a precursor or a large ligand, or was on Mo or a silicide.", "In all 26 whole reactions that were checked against tabulated enthalpies (of metal halides, carbonyls and RuO₄), all four methods put the way from the gaseous precursor to the film too far uphill, by a mean 1.6 to 1.9 eV a molecule (47% to 57% of the mean size). Their spread doesn't show this error, and how it's shared among the steps is unknown.", "A random 162 steps were searched again on PET-MAD alone, about three times as hard and from another seed. In rev-vdW-DF2 its top was over 0.1 eV lower (about 14% of a typical barrier) in 24, and that much higher in 11. Only 10 of the lower ones were converged saddles that lead to the products, and those were at most 0.5 eV lower.", "As a test of the program alone, VASP made r²SCAN+rVV10 single points on the same structures for 1099 steps of smaller fragments without spin. Its barriers differed from our DFT code's by a mean 0.004 eV (0.6% of their mean size), and by at most 0.03."], "outcome": "On the lowest proposed path DFT couldn't converge this step's saddle, so the barrier is only an estimate, which may be too high or too low. The top is no stationary point: DFT relaxed it with its reacting coordinates held where PET-MAD's path was highest, and with springs on any other bond within the adsorbate that was about to part. Its distances from the slab were held too, as a first relaxation slid away from that point or was otherwise unsound. ", "reaction_energy_eV": {"rev-vdW-DF2": 1.17, "r²SCAN+rVV10": 1.34, "optB88-vdW": 1.22, "RPBE": 1.02, "range": "0.32 eV, 27% of their mean size (0.17 eV without RPBE)", "signs": "agree"}, "in_rev-vdW-DF2": {"apart": {"Al(C2H5)3*": "Al to 1 Al and 2 Ru; C to 1 Ru", "RuCl4*": "Ru to 1 Al; Cl to 1 Ru (×4)", "Al(C2H5)3Cl*": "Al to 1 Al and 1 Ru; C to 2 Ru; H to 1 Ru; Cl to 1 Al and 2 Ru", "RuCl3*": "Ru to 2 Al and 2 Ru; Cl to 1 Ru; Cl to 2 Ru (×2)"}, "at_the_top": {"bonds_to_the_slab_Å": {"Al1–Ru(s)": [2.45, 2.66], "Al1–Al(s)": [2.73], "C9–Ru(s)": [2.27], "C16–Ru(s)": [2.29], "C16–Al(s)": [2.53], "Ru23–Ru(s)": [2.33, 2.84], "Ru23–Al(s)": [2.35], "Cl24–Al(s)": [2.58], "Cl24–Ru(s)": [2.6], "Cl25–Ru(s)": [2.71], "Cl26–Ru(s)": [2.36], "Cl27–Ru(s)": [2.49], "Cl27–Al(s)": [2.81]}, "own_bonds_Å": {"Al1–C2": 2.02, "C2–C5": 1.54, "Al1–C9": 2.32, "Al1–H11": 1.97, "C9–C12": 1.54, "Al1–C16": 2.44, "Al1–H17": 2.01, "C16–C19": 1.54, "Ru23–Cl24": 2.39, "Al1–Cl25": 2.21, "Ru23–Cl26": 2.32, "Ru23–Cl27": 2.7}, "bader_charge_e": -1.8, "bader_charges_e": {"Al1": 2.12, "C2": -0.62, "C5": 0.02, "C9": -0.36, "C12": 0.03, "C16": -0.37, "C19": -0.05, "Ru23": 0.0, "Cl24": -0.58, "Cl25": -0.73, "Cl26": -0.45, "Cl27": -0.57}, "work_function_eV": {"clean": 4.91, "with_it": 4.64}, "d_band_centre_of_the_bonded_atoms_when_clean_eV": -0.83, "largest_move_of_a_slab_atom_Å": 0.36, "wavenumbers_cm-1": "45i 31i 50 68 71 81 88 99 110 113 125 142 147 151 153 161 177 188 191 196 199 222 224 234 244 248 256 265 276 288 305 314 356 368 409 521 557 586 611 883 903 910 932 937 962 971 978 979 1149 1172 1182 1220 1279 1287 1294 1338 1345 1370 1378 1388 1395 1402 1407 1416 1421 1430 2578 2760 2809 2813 2820 2852 2903 2914 2934 2940 2954 2981 3020 3034 3041", "structure_Å": "Al1 0.00 0.00 2.19; C2 -1.15 1.08 3.44; H3 -1.20 0.52 4.39; H4 -0.64 2.03 3.69; C5 -2.59 1.41 3.01; H6 -2.61 1.91 2.00; H7 -3.08 2.12 3.69; H8 -3.22 0.52 2.93; C9 -1.16 -1.99 2.46; H10 -0.61 -2.94 2.39; H11 -0.57 -1.53 3.29; C12 -2.53 -2.27 3.11; H13 -3.12 -2.96 2.47; H14 -2.41 -2.77 4.09; H15 -3.14 -1.37 3.25; C16 1.74 1.71 2.15; H17 1.38 1.18 3.05; H18 2.84 1.53 2.23; C19 1.50 3.17 2.57; H20 0.44 3.46 2.57; H21 2.04 3.93 1.96; H22 1.90 3.31 3.59; Ru23 3.73 -4.77 1.78; Cl24 6.01 -5.33 2.22; Cl25 1.89 -1.10 2.49; Cl26 1.51 -4.56 2.42; Cl27 3.23 -7.41 2.15; Al(s) -1.01 1.06 -0.12; Ru(s) 1.49 0.41 0.28; Ru(s) -1.02 -1.50 0.24; Al(s) 1.46 2.87 -0.09; Al(s) 3.90 -5.96 -0.23; Ru(s) 3.98 -3.21 0.07; Ru(s) 1.46 -4.90 0.08; Al(s) 6.42 -4.05 0.02; Ru(s) 6.41 -6.67 0.04; Al(s) 1.44 -7.53 0.00; Ru(s) 3.89 -8.45 -0.01"}}, "notes": ["Whatever has over nine atoms other than H is in a wider cell than the rest. Each energy is taken against its own cell's clean slab.", "Past the top further bonds part, to give Al(C2H5)2Cl* + RuCl2* + C2H5* + Cl*, so the path doesn't end at the equation's products, and any backward rate follows only from detailed balance."], "doubts": ["Some of these results are doubtful; see the notes after them."], "notes_on_the_results": {"doubts": ["Al(C2H5)3Cl* is 0.15 eV higher in rev-vdW-DF2 in the lowest pose found with no bond past the usual limit."]}, "run_times": ["a search for a fragment's poses with the learned potential PET-MAD (134 atoms): 2,149 s on 16 vCPUs (Intel Xeon).", "a search for a step's saddles with the learned potential PET-MAD (139 atoms): 4,651 s on 16 vCPUs (Intel Xeon).", "rev-vdW-DF2 search for a saddle and its ends in our DFT code, with the learned potential PET-MAD choosing the steps (139 atoms): 7,527 s on 16 vCPUs (AMD EPYC).", "rev-vdW-DF2 relaxation of a slab in our DFT code (112 atoms): 59 s on 16 vCPUs (Intel Xeon).", "rev-vdW-DF2 single point on a slab in our DFT code, with a search for lower electronic states, 3 runs (112 to 139 atoms): 43 to 2,057 s each on 16 vCPUs (AMD EPYC, Intel Xeon).", "r²SCAN+rVV10 single point on a slab in our DFT code, with a search for lower electronic states, 2 runs (112 to 139 atoms): 177 to 353 s each on 16 vCPUs (AMD EPYC).", "optB88-vdW single point on a slab in our DFT code, with a search for lower electronic states, 2 runs (112 to 139 atoms): 109 to 302 s each on 16 vCPUs (AMD EPYC, Intel Xeon).", "RPBE single point on a slab in our DFT code, with a search for lower electronic states, 2 runs (112 to 139 atoms): 69 s each on 16 vCPUs (AMD EPYC).", "searches for saddles and their ends with a learned potential, and not DFT (139 atoms): 41 s on one shared H100.", "rev-vdW-DF2 relaxation of a held top in our DFT code, with the learned potential PET-MAD choosing the steps (139 atoms): 200 s on 16 vCPUs (AMD EPYC).", "rev-vdW-DF2 force constants of an adsorbate by finite differences in our DFT code, 5 runs (139 atoms): 894 to 1,629 s each on 16 vCPUs (AMD EPYC, Intel Xeon)."]}